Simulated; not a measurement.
{"formula": "MgAg2Ga3", "space_group": "Pmc2_1", "property": "plasma frequency and Fermi velocity", "method": {"name": "r²SCAN", "program": "The DFT code and BoltzTraP2 26.3.1", "known_error": "In our tests on 28 metals, its plasma frequencies missed the measured ones by 13% in the median and were mostly too high, most of all in the magnets Fe and FeSn, at 1.7 and 2.6 times the measured."}, "notes": ["BoltzTraP2 interpolated the bands from 2925 irreducible k-points. The sums over the Fermi surface are at 300 K, without spin–orbit coupling. The plasma frequency is Drude's, unscreened. All electrons are taken to have one mean free path λ, which isn't calculated. Correlations that make electrons heavier are left out."], "values": {"plasma_frequency_eV": 5.93, "rms_fermi_velocity_1e5_m_per_s": 8.82, "resistivity_times_mean_free_path_1e-16_ohm_m2": 13.1, "lowest_plasma_frequency_eV": 5.67, "highest_plasma_frequency_eV": 6.36, "resistivity_times_mean_free_path_along_best_axis_1e-16_ohm_m2": 11.2, "resistivity_times_mean_free_path_along_worst_axis_1e-16_ohm_m2": 14.5}, "structure": {"cell": {"a": 4.433, "b": 9.329, "c": 5.139}, "sites": [["Mg", "2a", 0, 0.0961, 0], ["Ag", "2a", 0, 0.2329, 0.4947], ["Ag", "2b", 0.5, 0.4148, 0.6669], ["Ga", "2a", 0, 0.4274, 0.9915], ["Ga", "2b", 0.5, 0.0891, 0.6441], ["Ga", "2b", 0.5, 0.2715, 0.1738]], "relaxed_in": "r²SCAN", "starting_structure": "a calculated one from the Alexandria database"}, "ground_state": {"method": "r²SCAN", "program": "dft", "energy_above_hull_meV_per_atom": 94, "magnetic_order": "none"}, "notes_on_the_results": {"notes": ["The plasma frequency is 6.36 eV along a, 5.74 along c and 5.67 along b, with a root mean square of 5.93. On their own k-mesh, these sums have 0.31 states per eV and atom at the Fermi level.", "The resistivity times λ is 11.2 × 10⁻¹⁶ Ω m² along a, 14.0 along c and 14.5 along b, with a harmonic mean of 13.1."]}, "run_times": {"this_property": ["r²SCAN single point with band energies, 11 runs (12 atoms, 216 k-points): from 13 s (bands at 72 k-points) to 88 s (bands at 1,110 k-points) on 16 vCPUs (Intel Xeon), summing to 9.5 min.", "BoltzTraP2, band interpolation and Boltzmann transport, 5 runs (12 atoms): from 6 s (7 bands, 72 irreducible k-points) to 51 s (8 bands, 2,925 irreducible k-points) on 4 vCPUs (AMD EPYC), summing to 85 s.", "Together these used 2.6 vCPU-hours."]}}